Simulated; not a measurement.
{"formula": "K3CoH6", "space_group": "Pnma", "property": "refractive index and optical absorption", "method": {"name": "r²SCAN by independent particles, moved to HSE06's gap, without excitons, local fields, phonons or spin–orbit coupling", "program": "dft"}, "notes": ["The onsets share the error of HSE06's gap. In our tests on eight compounds of Cr, Fe, Co or Ni without moments, HSE06's gap was always wider than the measured one, by 0.5 to 2.3 eV, about as much as it lay above plain r²SCAN's.", "The remaining notes are on the crystal's structure and ground state.", "The gap in r²SCAN is typically 20 to 30% too narrow, by our tests."], "caution": "Some of these results are doubtful; see the notes after them.", "structure": {"cell": {"a": 10.052, "b": 5.664, "c": 10.552}, "sites": [["K", "4c", 0.0505, 0.25, 0.1244], ["K", "4c", 0.2104, 0.25, 0.7504], ["K", "4c", 0.395, 0.25, 0.0375], ["Co", "4c", 0.2217, 0.25, 0.4005], ["H", "4c", 0.1407, 0.25, 0.5236], ["H", "4c", 0.3004, 0.25, 0.2721], ["H", "8d", 0.1243, 0.06, 0.3477], ["H", "8d", 0.1851, 0.5515, 0.9561]], "relaxed_in": "r²SCAN", "starting_structure": "a guess, made by putting other elements into another crystal's structure, and relaxing or resizing it with learned potentials"}, "values": {"refractive_index_at_long_wavelengths": 1.66, "electronic_permittivity": 2.75, "refractive_index_at_589_nm": 1.69, "refractive_index_at_589_nm_by_polarisation": {"along a": 1.7, "along b": 1.69, "along c": 1.69}, "birefringence_at_long_wavelengths": 0.008, "birefringence_at_589_nm": 0.01, "abbe_number": 30, "onset_of_direct_absorption_at_1_per_μm_eV": 4.42, "onset_above_band_gap_eV": 0.16, "onset_of_direct_absorption_at_10_per_μm_eV": 6.14, "direct_absorption_at_589_nm_per_μm": 0, "efficiency_of_an_ideal_solar_cell_0.5_μm_thick_by_direct_absorption_percent": 0.0}, "ground_state": {"method": "r²SCAN", "program": "dft", "energy_above_hull_meV_per_atom": 0, "magnetic_order": "none"}, "notes_on_the_results": {"notes": ["The shift to HSE06's gap, of 1.80 eV, is probably set by d or f levels. It would then be false for the other transitions, and this spectrum far from the real one.", "Every transition is moved up by 1.80 eV, which makes the least direct gap 4.27 eV, as in HSE06. That is also its band gap.", "The transition across r²SCAN's least direct gap, at Γ, is weak: its Kane energy 2|p|²/m is 0.03 eV, as a mean over polarisations (0.04 along a, 0.03 along b and 0.03 along c). That is summed over the 10 transitions within about 0.03 eV of the lowest. The first transition at that point whose mean Kane energy is 1 eV or more lies 1.78 eV higher.", "The polarisations' onsets lie close together: their spread, from where one reaches 1 per μm to where all do, is 0.06 eV.", "Up to 11 eV, the mean ε₂, smoothed by 0.1 eV, has peaks of 0.24 at 4.6 eV, 5.5 at 7.2 eV and 2.3 at 8.9 eV.", "If this gap lies between the filled and the empty d levels of Co, HSE06 may overstate it, since in pyrite it sets such levels over 1 eV farther apart than GW does (Zhang and Jiang, 2021, Front. Chem. 9, 747972). The onsets would then be too high, and the index too low."], "on_the_method": {"known_error": "In our test on pyrite, in which so large a shift was set by d levels, this method put the edge of absorption over 1 eV too high."}}, "run_times": {"this_property": ["HSE06 single point with band energies (40 atoms, 16 k-points, bands at 3 k-points): 25 s on 32 vCPUs (Intel Xeon).", "r²SCAN single point with independent-particle optics (40 atoms, 45 k-points, 245 bands, k·p interpolation between the k-points): 40 s on 16 vCPUs (Intel Xeon).", "r²SCAN single point with independent-particle optics (40 atoms, 45 k-points, 1 k-point for the optics, 78 empty bands): 14 s on 16 vCPUs (Intel Xeon).", "Together these used 28 vCPU-minutes."]}}